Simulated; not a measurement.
{"what": "The passage of one Pt atom through graphene with a Stone–Wales defect.", "series": ["Metals through graphene with a Stone–Wales defect (the metal changes)", "Pt through openings in graphene (the opening changes)", "Pt through sheets with a Stone–Wales defect (the sheet changes)"], "method": "Plane-wave PAW DFT in our DFT code, with a smooth cutoff about 570 eV, Gaussian smearing of 0.05 eV, a dipole correction and a search for lower electronic states at each minimum and top. Structures, and every value that names no other method, are from r²SCAN+rVV10 on a shifted 2×2 k-mesh, at its own lattice constant. The values of HSE06+rVV10, rev-vdW-DF2, RPBE are single points at those structures, and not their own minima or saddles. HSE06's rVV10 has our DFT code's own fitted damping. RPBE has no dispersion. Each value under energies includes the change that r²SCAN+rVV10 gave on a shifted 4×4 k-mesh. The periodic cell is neutral, with one guest, and the sheet free-standing, with no substrate, metal film or field. Energies are static, with no zero-point or thermal terms, and with collinear spin and no spin–orbit coupling.", "search": "The learned potential PET-MAD-S 1.6 proposed the structures: it dropped the atom on up to ten spots of each face (or of one, where they're alike) and put it at 16 random places in the sheet, all within 2.5 Å of the defect's middle, and relaxed 10 ways through, of which 1 had its minima relaxed in DFT. The minima and tops given here were then relaxed in r²SCAN+rVV10, with every atom free and the cell fixed, the tops by a climbing elastic band. The atom was also dropped into the widest channel in r²SCAN+rVV10 itself. The path is the lowest over all those hops, which may be joined through copies by symmetry. Hops that looked far lower than the highest weren't climbed. No path was tried on which the atom stays behind in place of one of the sheet's, so a lower route may exist. The landings and the path were chosen on the coarser k-mesh. In choosing the deepest minimum, one more within 0.15 eV of the lowest was also compared on the finer one.", "lab_check": "The barriers are unchecked, as we found no measured one for a metal's passage through a known opening. Against related measurements, mostly on supported sheets or bulk crystals, r²SCAN+rVV10 missed two of our marks. Taking a top under the free atom's energy plus 0.3 eV as passable, it gave 4 of 5 reported outcomes (3 of them inferred with DFT's help), but not the only one that was blocked, Au at bilayer silica. For K on graphene it gave a binding 46% (0.46 eV) stronger, and a height just over 7% lower, than those on graphite, against marks of 25% and 7%. It met our marks on 6 bond lengths in graphene's holes (1.2% off on average; 4 are EXAFS fits of N-doped carbon powders) and on adatoms' sites and magnetism (5 of 6 right, but not Co's site).", "known_errors": "The search can miss a lower path or minimum. A second one, with other random starts and twice the effort, moved 5 of 58 random cases' barriers by over 0.1 eV: one down by 0.4 eV (53%), and four up by 8 to 14%. Another learned potential led DFT to a barrier over 0.1 eV lower in 2 of 27 (by 4 to 5%), and to such a deeper minimum in 1 of 28 (by 7% of its binding). Cells about twice as large moved 10 barriers by 0.05 eV on average (1.5% of their mean, but 45% of the smallest), and their binding energies by up to 7%, though the cases that depend most on the k-mesh weren't among them. In 4 cases VASP, on the same structures, differed by up to 0.02 eV in the barrier (at most 8%) and up to 0.13 eV in the binding energy (29% of that one).", "definitions": "A minimum counts if the guest has pulled none of the sheet's atoms from its place and lies within 3.3 Å of the defect's axis, or else only where no other was found. A landing is the lowest such one that an atom dropped from that side relaxed into, which can lie within the sheet, or at which the proposed paths stopped at over 0.5 Å from the middle on that side, if the way from there has the same top. A barrier is the path's top over that landing, so it leaves out the energy to get away again afterwards. The binding energy is the free atom's and the empty sheet's, less that of the deepest minimum that counts, which needn't lie on the path. A height is over the sheet's middle plane, as that lies about the atom. The solid metal is fcc Pt.", "empty_sheet": {"cell": "C72", "unstrained_lattice_constant_A": 2.455, "faces_are_alike": true, "widest_straight_channel_radius_to_the_nuclei_A": 1.5, "buckling_A": 1.22, "cell_moment_muB": {"r²SCAN+rVV10": 0.0, "HSE06+rVV10": 0.0, "rev-vdW-DF2": 0.0, "RPBE": 0.0}, "work_function_of_the_upper_face_eV": 4.31, "about": "This is the lowest form that was found from starts near the plain cut. One whose atoms have hopped to other sites could be lower.", "largest_move_as_the_opening_relaxed_A": 0.65}, "free_atom_moment_muB": {"r²SCAN+rVV10": 2.0, "HSE06+rVV10": 2.0, "rev-vdW-DF2": 2.0, "RPBE": 2.0}, "outcome": "In r²SCAN+rVV10 the cell's moment is 0 μB at the upper landing and 2 at the top, so the barrier assumes that the spin changes freely on the way.", "energies": {"barrier_from_above_eV": {"r²SCAN+rVV10": 4.08, "HSE06+rVV10": 4.7, "rev-vdW-DF2": 4.11, "RPBE": 4.14}, "binding_energy_eV": {"r²SCAN+rVV10": 2.45, "HSE06+rVV10": 2.32, "rev-vdW-DF2": 2.51, "RPBE": 1.78}, "top_over_the_free_atom_eV": {"r²SCAN+rVV10": 1.63, "HSE06+rVV10": 2.38, "rev-vdW-DF2": 1.59, "RPBE": 2.36}, "deepest_minimum_over_the_solid_metal_eV": {"r²SCAN+rVV10": 3.66}, "top_over_the_solid_metal_eV": {"r²SCAN+rVV10": 7.74}, "deepest_minimum_over_an_adatom_on_the_perfect_sheet_eV": {"r²SCAN+rVV10": -0.71, "HSE06+rVV10": -0.72, "rev-vdW-DF2": -0.66, "RPBE": -0.69}, "top_over_an_adatom_on_the_perfect_sheet_eV": {"r²SCAN+rVV10": 3.38, "HSE06+rVV10": 3.98, "rev-vdW-DF2": 3.45, "RPBE": 3.45}}, "agreement": {"barrier_from_above": "The 4 functionals span 0.62 eV (15% of r²SCAN+rVV10's value), and agree on the sign.", "binding_energy": "The 4 functionals span 0.73 eV (30% of r²SCAN+rVV10's value), and agree on the sign.", "top_over_the_free_atom": "The 4 functionals span 0.79 eV (48% of r²SCAN+rVV10's value), and agree on the sign."}, "rates": {"about": "log₁₀ of the passages a second of an atom at the upper landing, by Arrhenius's law with an assumed, and not calculated, attempt frequency of 10¹³ per second. It leaves out getting away on the far side, and the atom's leaving by easier ways.", "at_100_C": {"r²SCAN+rVV10": -42.1, "HSE06+rVV10": -50.5, "rev-vdW-DF2": -42.5, "RPBE": -42.9, "spread_in_decades": 8.4}, "at_400_C": {"r²SCAN+rVV10": -17.5, "HSE06+rVV10": -22.2, "rev-vdW-DF2": -17.8, "RPBE": -18.0, "spread_in_decades": 4.6}}, "landing_from_above": {"height_A": 2.14, "nearest_neighbours_A": {"C": [2.02, 2.05]}, "guest_hirshfeld_moment_muB": 0.0, "guest_bader_charge_e": 0.04, "largest_move_of_a_sheet_atom_A": 1.15, "cell_moment_muB": {"r²SCAN+rVV10": 0.0, "HSE06+rVV10": 0.0, "rev-vdW-DF2": 0.0, "RPBE": 0.0}, "work_function_of_the_upper_face_eV": 4.13}, "top_of_the_path": {"height_A": -0.33, "nearest_neighbours_A": {"C": [1.94, 1.96, 2.01, 2.03, 2.24]}, "guest_hirshfeld_moment_muB": 0.4, "guest_bader_charge_e": 0.57, "sheet_bonds_opened": ["C–C from 1.47 to 2.81 Å", "C–C from 1.45 to 3.12 Å"], "largest_move_of_a_sheet_atom_A": 1.88, "cell_moment_muB": {"r²SCAN+rVV10": 2.0, "HSE06+rVV10": 2.0, "rev-vdW-DF2": 1.84, "RPBE": 1.93}, "about_the_moments": "On the finer k-mesh r²SCAN+rVV10 gives the cell 1.53 μB, so these moments, and the splitting of any levels, come partly from the coarser one.", "work_function_of_the_upper_face_eV": 4.65, "energy_of_bending_the_sheet_alone_eV": 10.84}, "path": {"about": "From above to below, in r²SCAN+rVV10, without the finer mesh. Energies count from the landing from above, and the images' include the smearing's entropy.", "steps": [{"minimum_eV": 0.0, "height_A": 2.14, "nearest_neighbours_A": {"C": [2.02, 2.05]}}, {"hop": "not climbed, as it looked far lower than the highest"}, {"minimum_eV": 0.35, "height_A": 2.19, "nearest_neighbours_A": {"C": [2.04, 2.06]}}, {"hop": "climbed", "top_eV": 3.99, "images_height_A": [2.19, 2.1, 2.07, 1.69, 1.28, 1.08, 0.89, 0.5, 0.21], "images_eV": [0.35, 0.69, 0.74, 2.43, 3.99, 3.93, 3.91, 3.67, 3.55], "images_cell_moment_muB": [0.0, 0.0, 0.0, 0.0, 0.0, 0.0, 0.0, 0.0, 0.0]}, {"minimum_eV": 3.55, "height_A": 0.21, "nearest_neighbours_A": {"C": [1.98, 1.99, 2.04, 2.16, 2.17, 2.25]}}, {"hop": "climbed", "top_eV": 4.09, "images_height_A": [0.21, 0.15, -0.33, -0.78, -0.88], "images_eV": [3.55, 3.61, 4.09, 3.51, 3.49], "images_cell_moment_muB": [0.0, 0.0, 2.0, 0.0, 0.0]}, {"minimum_eV": 3.49, "height_A": -0.88, "nearest_neighbours_A": {"C": [1.9, 1.92, 2.07, 2.1]}}, {"hop": "climbed", "top_eV": 4.02, "images_height_A": [-0.88, -1.34, -2.15, -1.95, -1.33, -2.2, -2.13, -2.15, -2.09], "images_eV": [3.49, 4.02, 0.75, 1.17, 3.98, 0.62, 0.11, 0.49, 0.12], "images_cell_moment_muB": [0, 0, 0, 0, 0, 0, 0, 0, 0], "its_dips_relaxed": [{"minimum_eV": 0.35, "height_A": -2.19, "nearest_neighbours_A": {"C": [2.04, 2.06]}}, {"minimum_eV": 0.0, "height_A": -2.15, "nearest_neighbours_A": {"C": [2.02, 2.05]}}]}, {"minimum_eV": 0.12, "height_A": -2.09, "nearest_neighbours_A": {"C": [2.02, 2.07]}}, {"hop": "not climbed, as it looked far lower than the highest"}, {"minimum_eV": 0.35, "height_A": -2.19, "nearest_neighbours_A": {"C": [2.04, 2.06]}}, {"hop": "not climbed, as it looked far lower than the highest"}, {"minimum_eV": 0.0, "height_A": -2.14, "nearest_neighbours_A": {"C": [2.02, 2.05]}}], "crosses_this_far_from_the_axis_A": 1.2}, "structures": {"about": "Cartesian positions in Å, from r²SCAN+rVV10, of the guest and of 24 of the sheet's atoms about its way.", "cell": [[14.728, 0.0, 0.0], [-7.364, 12.755, 0.0], [0.0, 0.0, 14.0]], "empty": ["C -0.31 -0.54 -0.22", "C 0.31 0.54 0.22", "C -1.68 2.41 0.21", "C -0.36 1.84 0.38", "C -1.77 3.87 0.25", "C 0.36 -1.84 -0.38", "C 1.68 -2.41 -0.21", "C 1.77 0.61 0.38", "C 2.93 -0.25 0.21", "C 0.72 2.67 0.61", "C 1.95 1.96 0.61", "C -0.59 4.66 0.37", "C 0.66 4.04 0.56", "C 2.92 -1.69 0.00", "C -4.24 -0.40 -0.25", "C -4.34 -1.82 -0.37", "C -3.17 -2.60 -0.55", "C -2.93 0.25 -0.21", "C -1.77 -0.61 -0.38", "C -4.18 2.41 0.00", "C -2.92 1.69 0.00", "C -0.66 -4.04 -0.55", "C -1.95 -1.96 -0.61", "C -0.72 -2.67 -0.61"], "landing_from_above": ["Pt 0.27 0.48 2.38", "C -0.31 -0.53 0.73", "C 0.36 0.62 0.34", "C -1.68 2.43 0.06", "C -0.35 1.87 -0.03", "C -1.77 3.87 -0.11", "C 0.36 -1.86 0.60", "C 1.69 -2.42 0.40", "C 1.79 0.63 -0.03", "C 2.95 -0.24 0.06", "C 0.71 2.65 -0.44", "C 1.94 1.94 -0.44", "C -0.60 4.66 -0.34", "C 0.64 4.02 -0.55", "C 2.93 -1.68 0.23", "C -4.24 -0.40 0.30", "C -4.34 -1.82 0.25", "C -3.17 -2.61 0.33", "C -2.94 0.26 0.40", "C -1.79 -0.62 0.60", "C -4.18 2.42 0.14", "C -2.92 1.70 0.23", "C -0.67 -4.05 0.33", "C -1.97 -1.98 0.54", "C -0.73 -2.69 0.54"], "top_of_the_path": ["Pt -1.20 0.41 -0.95", "C 0.20 -1.09 -1.85", "C 0.75 0.15 -1.49", "C -1.89 2.62 0.42", "C -0.70 1.94 0.13", "C -1.88 4.01 0.57", "C 0.57 -2.19 -1.01", "C 1.81 -2.55 -0.48", "C 1.85 0.52 -0.73", "C 3.04 -0.30 -0.52", "C 0.56 2.56 0.14", "C 1.79 1.85 -0.15", "C -0.64 4.70 0.51", "C 0.58 3.97 0.37", "C 3.02 -1.74 -0.45", "C -4.24 -0.26 -0.27", "C -4.24 -1.73 -0.47", "C -3.04 -2.56 -0.68", "C -3.06 0.55 -0.20", "C -1.29 -1.17 -2.11", "C -4.34 2.55 0.42", "C -3.13 1.88 0.28", "C -0.64 -4.05 -0.06", "C -1.77 -2.22 -1.27", "C -0.62 -2.87 -0.75"]}, "run_times": ["relaxation with r²SCAN+rVV10 in our DFT code (2 atoms): 4 s on 8 vCPUs (AMD EPYC).", "starting structures, relaxed by the learned potential PET-MAD-S 1.6 (72 atoms): 119 s on 4 vCPUs (AMD EPYC).", "r²SCAN+rVV10 relaxations in our DFT code, with searches for lower electronic states, 18 runs (72 to 73 atoms): 77 to 483 s each on 16 vCPUs (AMD EPYC, Intel Xeon).", "a search for resting places and paths, by the learned potential PET-MAD-S 1.6 (73 atoms): 3,028 s on 8 vCPUs (AMD EPYC).", "r²SCAN+rVV10 climbing elastic band in our DFT code, with a search for lower electronic states at its top, 3 runs (73 atoms): 1,387 to 3,105 s each on 16 vCPUs (AMD EPYC, Intel Xeon).", "single points in our DFT code, with searches for lower electronic states, by r²SCAN+rVV10, rev-vdW-DF2, RPBE, 5 runs (1 to 73 atoms): 229 to 982 s each on 16 vCPUs (AMD EPYC, AMD EPYC 9755, Intel Xeon).", "HSE06+rVV10 single point in our DFT code, started from r²SCAN+rVV10's, with searches for lower electronic states, 4 runs (1 to 73 atoms): 30 to 61 s each on one H200.", "single points in our DFT code, with searches for lower electronic states, by r²SCAN+rVV10 (72 atoms): 370 s on 16 vCPUs (AMD EPYC).", "r²SCAN+rVV10 relaxation of the solid metal in our DFT code (1 atoms): 10 s on 8 vCPUs (AMD EPYC)."]}